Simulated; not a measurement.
{"material": "amorphous Ta₅₇Ti₃₀Al₈La₅ oxide", "family": "amorphous high-κ oxides", "design": {"base": "Ta", "second": "Ti", "second_percent": 30, "third": "Al", "third_percent": 8, "fourth": "La", "fourth_percent": 5, "nitrogen": 0}, "nominal_atomic_percent": {"Al": 2.48, "La": 1.55, "O": 68.94, "Ta": 17.7, "Ti": 9.32}, "method": "One cell of this glass, which learned potentials quenched from the melt and DFT then relaxed. One cell's values scatter about the glass's. Springs kept the hot anions from pairing. So fast a quench leaves more disorder than a real glass has, and the composition may really crystallise or unmix. VASP then calculated the cells in r²SCAN+rVV10 at one k-point, without spin. A cell counts as relaxed if no force is over 0.15 eV/Å. A learned potential proposes how the ions follow a strain or a field, and directions in which it slides are pinned. That can leave one cell's modulus a fifth too high. The moduli are Voigt's averages, an upper bound. Neighbours are counted within 1.32 times the cation's usual distance to its three nearest anions, and their means are over the cations. The mean bond length averages each kind of bond's median. The formation energy is from the elements' crystals and molecules, whose runs had their own cutoff and k-meshes, with no correction. The electrons' responses are plain r²SCAN's. The spectrum is of independent electrons on a finer mesh, with the empty bands raised by HSE06's shift. Tauc's line is fitted where α is 30,000 to 200,000 per cm, and no gap is given where it ends well below the cells' lowest transitions. The index is at 633 nm, from ε∞ in a finite field, with that spectrum's dispersion.", "check_against_measurements": {"summary": "Against measurements on dense films and bulk glasses of oxides and oxynitrides, this method's mean error, and its root-mean-square error in a change, were: density 1% low and 5% (45 cases); Young's modulus 18% low and 21% (29 cases); index 1% high and 3% (34 cases); dielectric constant κ 3% low and 37% (76 cases); Tauc gap 13% low and 23% (31 cases, and 1 with no value). Over amorphous materials of all sorts, they were 1% high and 2% for 50 bond lengths, and 1% high and 13% for 53 coordination numbers. No formation energy or thermal conductivity was compared.", "properties": {"density": {"bar": "met", "least_change_taken_as_resolved": "12%"}, "Young's modulus": {"bar": "missed, with an error in a change of 21% (23% among films), against a bar of 11% and 64% for predicting no change", "least_change_taken_as_resolved": "26%"}, "refractive index": {"bar": "missed, with an error in a change of 4.1% among films, against a bar of 3.5% and 19% for predicting no change", "least_change_taken_as_resolved": "7%"}, "dielectric constant κ": {"bar": "missed, with an error in a change of 37% (45% among films), against a bar of 15% and 90% for predicting no change", "least_change_taken_as_resolved": "57%"}, "Tauc gap": {"bar": "missed, with an error in a change of 23%, against a bar of 9% and 39% for predicting no change", "least_change_taken_as_resolved": "26%"}, "mean bond length": {"bar": "missed, with an error in a change of 2.7% among films, against a bar of 2% and 22% for predicting no change", "least_change_taken_as_resolved": "4%"}, "mean coordination number": {"bar": "missed, with an error in a change of 13% (15% among films), against a bar of 10% and 69% for predicting no change", "least_change_taken_as_resolved": "17%"}}}, "atoms_in_the_cell": {"Al": 3, "La": 2, "O": 68, "Ta": 17, "Ti": 9}, "density_g_per_cm3": 6.131, "youngs_modulus_gpa": 87.794, "mean_coordination": 5.323, "mean_bond_length_angstrom": 1.963, "formation_energy_ev_per_atom": -3.155, "bulk_modulus_gpa": 66.299, "shear_modulus_gpa": 34.313, "failures": [], "structure_from_the_learned_potential": {"cubic_cell_side_angstrom": 11.037, "positions_angstrom": {"Al": [[4.893, 1.745, 2.1], [2.85, 4.314, 1.141], [7.787, 10.23, 5.195]], "La": [[8.641, 0.73, 7.816], [8.366, 2.483, 3.766]], "O": [[0.592, 0.726, 0.968], [9.719, 10.225, 9.145], [0.388, 10.658, 5.598], [5.705, 4.694, 3.849], [5.097, 1.494, 9.708], [5.87, 0.274, 1.593], [7.796, 5.057, 2.285], [3.353, 1.207, 1.357], [6.959, 8.607, 1.316], [6.595, 2.618, 2.205], [3.002, 5.756, 2.115], [1.382, 3.445, 1.412], [4.333, 3.504, 1.594], [4.878, 8.391, 6.288], [10.406, 8.943, 0.675], [2.845, 4.928, 10.529], [8.155, 6.369, 6.594], [8.261, 0.846, 5.451], [2.039, 2.073, 9.877], [10.356, 1.685, 9.953], [9.118, 7.716, 9.405], [0.766, 0.769, 7.836], [2.539, 1.828, 6.154], [7.587, 1.831, 9.828], [10.545, 7.886, 7.063], [0.642, 8.986, 3.056], [9.538, 2.57, 1.608], [0.557, 6.169, 3.077], [3.272, 10.625, 5.007], [2.095, 9.015, 6.684], [6.229, 10.1, 4.436], [1.437, 6.355, 5.684], [5.477, 5.84, 6.554], [3.455, 10.988, 7.867], [4.384, 8.063, 0.231], [4.066, 8.22, 3.376], [5.143, 6.286, 9.506], [2.28, 4.034, 4.379], [6.323, 9.731, 10.171], [9.033, 4.15, 10.551], [1.607, 1.411, 3.517], [7.86, 4.091, 5.495], [4.223, 8.666, 8.876], [6.25, 4.098, 10.92], [1.304, 10.126, 10.266], [9.954, 2.817, 7.593], [4.548, 3.669, 8.402], [3.636, 10.463, 10.537], [7.647, 6.568, 0.01], [8.17, 9.448, 6.75], [8.719, 0.178, 0.576], [10.104, 0.766, 3.203], [9.374, 7.34, 2.307], [6.314, 0.091, 7.72], [7.054, 7.095, 4.08], [9.878, 5.501, 8.49], [10.875, 6.279, 0.285], [10.419, 4.855, 5.828], [6.719, 7.791, 8.479], [9.024, 9.436, 4.226], [1.592, 7.685, 9.147], [7.396, 3.852, 8.105], [2.058, 7.974, 0.945], [5.618, 6.36, 1.619], [1.489, 3.935, 8.115], [10.715, 3.467, 3.711], [4.508, 1.885, 3.819], [3.132, 6.318, 7.724]], "Ta": [[5.01, 10.82, 8.947], [0.256, 7.51, 1.817], [2.088, 0.054, 6.587], [1.353, 7.461, 7.178], [3.054, 4.7, 8.734], [4.585, 9.354, 4.764], [6.643, 5.543, 5.164], [10.653, 10.236, 3.989], [7.588, 6.921, 2.251], [9.392, 5.99, 10.279], [10.437, 10.527, 10.805], [8.704, 7.871, 7.585], [2.691, 8.743, 10.27], [6.118, 7.66, 10.389], [6.193, 3.146, 9.381], [9.138, 4.42, 7.073], [0.34, 2.268, 2.37]], "Ti": [[0.758, 5.0, 4.511], [6.022, 4.295, 1.859], [2.909, 2.3, 4.433], [3.915, 7.187, 1.865], [2.328, 0.734, 0.06], [7.042, 10.378, 0.76], [4.967, 7.189, 7.786], [8.996, 2.375, 10.942], [0.651, 2.307, 8.698]]}}, "structure_relaxed_by_dft": {"cubic_cell_side_angstrom": 11.029, "positions_angstrom": {"Al": [[4.895, 1.743, 2.076], [2.831, 4.337, 1.226], [7.809, 10.158, 5.245]], "La": [[8.743, 0.738, 7.805], [8.331, 2.407, 3.736]], "O": [[0.608, 0.725, 0.971], [9.828, 10.288, 9.139], [0.367, 10.689, 5.649], [5.657, 4.699, 3.766], [5.165, 1.412, 9.747], [5.858, 0.268, 1.58], [7.754, 5.056, 2.26], [3.35, 1.144, 1.399], [6.924, 8.631, 1.416], [6.582, 2.614, 2.158], [3.044, 5.744, 2.254], [1.38, 3.438, 1.457], [4.324, 3.484, 1.545], [4.864, 8.408, 6.26], [10.424, 8.967, 0.732], [2.82, 5.034, 10.65], [8.106, 6.339, 6.442], [8.335, 0.78, 5.461], [2.069, 2.089, 9.923], [10.388, 1.743, 9.991], [9.131, 7.858, 9.435], [0.803, 0.883, 7.861], [2.57, 1.856, 6.164], [7.659, 1.833, 9.781], [10.566, 7.837, 7.051], [0.641, 8.947, 3.114], [9.518, 2.554, 1.581], [0.525, 6.108, 3.05], [3.266, 10.666, 5.006], [2.091, 9.042, 6.669], [6.252, 10.136, 4.465], [1.465, 6.354, 5.611], [5.453, 5.808, 6.491], [3.489, 10.966, 7.852], [4.329, 8.076, 0.24], [4.094, 8.273, 3.339], [4.99, 6.192, 9.481], [2.245, 3.967, 4.334], [6.321, 9.592, 10.151], [9.138, 4.244, 10.483], [1.561, 1.349, 3.538], [7.854, 4.045, 5.415], [4.276, 8.633, 8.879], [6.322, 4.057, 10.866], [1.311, 10.101, 10.287], [9.955, 2.91, 7.671], [4.481, 3.634, 8.495], [3.648, 10.435, 10.498], [7.643, 6.612, 0.015], [8.178, 9.346, 6.785], [8.676, 0.113, 0.565], [10.069, 0.726, 3.165], [9.347, 7.312, 2.291], [6.368, 0.063, 7.731], [6.96, 7.114, 4.045], [9.578, 5.701, 8.399], [10.915, 6.347, 0.244], [10.427, 4.847, 5.844], [6.715, 7.576, 8.467], [9.042, 9.374, 4.258], [1.614, 7.641, 9.115], [7.336, 3.784, 8.012], [2.056, 7.938, 0.968], [5.599, 6.375, 1.437], [1.512, 4.089, 8.265], [10.654, 3.421, 3.731], [4.517, 1.872, 3.801], [3.166, 6.354, 7.651]], "Ta": [[5.045, 10.729, 8.933], [0.242, 7.508, 1.834], [2.075, 0.094, 6.617], [1.395, 7.446, 7.123], [3.126, 4.837, 8.858], [4.588, 9.407, 4.739], [6.623, 5.52, 5.098], [10.65, 10.226, 4.028], [7.549, 6.941, 2.237], [9.374, 6.128, 10.283], [10.419, 10.563, 10.85], [8.724, 7.751, 7.589], [2.667, 8.723, 10.263], [5.988, 7.534, 10.387], [6.177, 3.074, 9.341], [9.056, 4.424, 7.019], [0.319, 2.246, 2.386]], "Ti": [[0.741, 4.971, 4.508], [6.02, 4.289, 1.802], [2.901, 2.248, 4.418], [3.864, 7.202, 1.876], [2.352, 0.709, 0.069], [7.006, 10.33, 0.741], [4.979, 7.189, 7.679], [9.003, 2.502, 10.888], [0.697, 2.418, 8.764]]}}, "run_times": ["melt and quench on the learned potential PET-MAD-S 1.6 (with VASP's single points, to correct its pressure), 6 runs (99 to 103 atoms): 7,035 to 10,640 s each on 4 vCPUs (AMD EPYC).", "r²SCAN+rVV10 relaxation in VASP, 6 runs (99 to 103 atoms): 1,015 to 5,071 s each on 16 vCPUs (AMD EPYC, Intel Xeon).", "r²SCAN response to a field in VASP, 4 runs (100 to 103 atoms): 2,098 to 3,649 s each on 16 vCPUs (AMD EPYC).", "r²SCAN+rVV10 force constants in VASP, 4 runs (100 to 103 atoms): 705 to 1,748 s each on 16 vCPUs (AMD EPYC, Intel Xeon).", "r²SCAN+rVV10 elastic constants in VASP, 6 runs (99 to 103 atoms): 1,231 to 2,433 s each on 16 vCPUs (AMD EPYC, Intel Xeon).", "HSE06 levels in VASP, 4 runs (100 to 103 atoms): 398 to 670 s each on 16 vCPUs (AMD EPYC, Intel Xeon).", "r²SCAN optical spectrum in VASP, 4 runs (100 to 103 atoms): 752 to 990 s each on 16 vCPUs (AMD EPYC, Intel Xeon).", "r²SCAN response to a field in VASP (again, by damped steps, as the Born charges had missed their sum rule) (103 atoms): 3,934 s on 16 vCPUs (AMD EPYC)."]}